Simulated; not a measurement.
{"formula": "AgNbO3", "space_group": "Pbcm", "property": "spin–orbit splittings at the band edges", "method": {"name": "r²SCAN with spin–orbit coupling", "program": "dft", "known_error": "In our tests on 11 semiconductors with no atom heavier than tellurium, r²SCAN's split-off energies were typically 5% under the measured ones (in Carrier and Wei, arXiv:cond-mat/0403409), while its gaps are usually too narrow, and its spin splittings have had only one test against measurement (Sakano et al., arXiv:1205.3005)."}, "notes": ["The bands, and so the gap, were made self-consistent with spin–orbit coupling, with no atom moved.", "The crystal has an inversion, which with time reversal keeps every level twofold, so no band's spins are split.", "Coordinates of k are in the reciprocal axes of the conventional cell.", "The remaining notes are on the crystal's structure and ground state.", "A real form can lie above another if it is made at high pressure or temperature. DFT can also misrank two forms, as r²SCAN puts rutile above anatase, and hcp Co above bcc.", "r²SCAN puts Cu's and Ag's filled d levels too high, so such a compound's gap is typically 0.8 to 1.5 eV too narrow, and can close."], "structure": {"cell": {"a": 5.575, "b": 5.639, "c": 15.579}, "sites": [["Ag", "4c", 0.2414, 0.25, 0], ["Ag", "4d", 0.2377, 0.2201, 0.25], ["Nb", "8e", 0.2565, 0.7182, 0.125], ["O", "4c", 0.8088, 0.25, 0], ["O", "4d", 0.3052, 0.7714, 0.25], ["O", "8e", 0.0415, 0.034, 0.6398], ["O", "8e", 0.461, 0.0413, 0.1102]], "relaxed_in": "r²SCAN", "starting_structure": "a measured one from the Crystallography Open Database"}, "values": {"r²SCAN_gap_without_the_coupling_eV": 2.09, "r²SCAN_gap_with_the_coupling_eV": 2.05, "valence_top_at": "near k = (0.42, 0.17, 0)", "conduction_bottom_at": "near k = (0.5, 0.48, 0)", "valence_spin_splitting_meV": 0, "valence_spin_splitting_coefficient_α_eV_Å": 0, "conduction_spin_splitting_meV": 0, "conduction_spin_splitting_coefficient_α_eV_Å": 0}, "measured": ["Measured: optical gap 2.8 eV (roughly, at an unstated temperature, by optical absorption, on a polycrystal)."], "ground_state": {"method": "r²SCAN", "program": "dft", "energy_above_hull_meV_per_atom": 15, "magnetic_order": "none"}, "notes_on_the_results": {"notes": ["Without the coupling, neither edge is a threefold level that lies clear of the other bands, so no split-off energy is given.", "The remaining notes are on the crystal's structure and ground state.", "The crystal lies 15 meV per atom above another structure of this formula, one built by analogy in space group C2/m."]}, "run_times": {"this_property": ["r²SCAN+SOC single point with band energies (40 atoms, 18 k-points, with a search for the band edges over many further k-points): 47 s on 16 vCPUs (AMD EPYC)."]}}